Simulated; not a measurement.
{"formula": "MgIrF6", "space_group": "R-3", "property": "surface energy and band edges", "of": {"face": "(0 0 0 1)", "terminations": ["3 F, with Ir at 1.14 Å beneath it as cut", "Mg, with 3 F at 1.14 Å beneath it as cut"]}, "method": {"name": "r²SCAN on a slab, with HSE06 for the band edges that are marked so", "program": "dft"}, "notes": ["The cut breaks 13.7 Mg–F (1.98 Å) bonds per nm², for the two new faces together.", "The slab's two sides differ, so its energy and stress are their means, and any pair of numbers is in the order of the terminations.", "The slab is bare and stoichiometric. A learned potential (PET-OMat) chose its cut and starting positions, from which r²SCAN relaxed it, with its middle held.", "The values leave out spin–orbit coupling.", "The remaining notes are on the crystal's structure and ground state.", "With spin–orbit coupling a gap in r²SCAN is usually too narrow, so it needn't be nearer the real one than the gap without.", "The magnetic orders were compared without spin–orbit coupling, which is strong on Ir, and can change which is lowest.", "r²SCAN can choose the wrong magnetic order, or give one to a crystal that really has none."], "caution": "Some of these results are doubtful; see the notes after them.", "structure": {"cell": {"a": 5.025, "c": 13.673}, "sites": [["Mg", "3a", 0, 0, 0], ["Ir", "3b", 0, 0, 0.5], ["F", "18f", 0.0059, 0.3696, 0.2498]], "relaxed_in": "r²SCAN", "starting_structure": "a calculated one, made by putting other elements into a structure from the Materials Project or the Crystallography Open Database and relaxing it with the learned potential PET-OMat", "slab": {"atoms": 40, "thickness_A": 22.8, "surface_cell": {"a": 5.03, "b": 5.03, "gamma": 120.0}}}, "values": {"mean_surface_energy_J_per_m2": null, "ionisation_energy_eV": null, "electron_affinity_eV": null}, "ground_state": {"method": "r²SCAN", "program": "dft", "energy_above_hull_meV_per_atom": 0, "magnetic_order": "ferromagnetic", "kind_of_order_is_decided_in_this_method": false}, "notes_on_the_results": {"notes": ["Those differ slightly, which adds to the error of any difference between the runs, and can by itself fail a check.", "The slab, or the cell that it's set against, may not have kept the crystal's state of spins and orbitals. So its figures are unreliable, and none is given as a value.", "The remaining notes are on the crystal's structure and ground state.", "The magnetic order is undecided, since the lowest states are too close to rank with confidence.", "The gap depends on the order: in r²SCAN and on the same k-points, another state, with opposed spins and no net moment, has a gap that is 0.06 eV wider.", "Without a U, the gap in r²SCAN of a compound with moments on an open d shell can be several times too narrow.", "Spin–orbit coupling takes the ground state's largest spin moment from 0.52 to 0.31 μB."], "on_the_method": {"known_error": "None applies, since it gives no value."}}, "run_times": {"this_property": ["The learned potential PET-OMat, first guess at the structure, which DFT may not use (8 atoms): 12 s on 4 vCPUs (AMD EPYC).", "The learned potential PET-OMat, screening and relaxations of candidate slabs, 3 runs (at most 96 atoms): from 96 s (1 face) to 11 min (14 faces) on 16 vCPUs (AMD EPYC), summing to 14 min.", "r²SCAN relaxation in a fixed cell, 12 runs (spin-polarised, cell with vacuum): from 37 s (24 atoms, 64 k-points, 4 steps) to 5.2 min (80 atoms, 40 k-points, 4 steps) on 16 vCPUs, summing to 25 min.", "r²SCAN single point, 20 runs (spin-polarised): from 20 s (16 atoms, 216 k-points) to 6.9 min (80 atoms, 77 k-points, cell with vacuum) on 16 vCPUs (AMD EPYC), summing to 39 min.", "r²SCAN single point, 3 runs (spin-polarised): from 22 s (8 atoms, 288 k-points) to 31 s (24 atoms, 16 k-points, cell with vacuum) on 4 vCPUs (AMD EPYC), summing to 79 s.", "r²SCAN single point with band energies, 3 runs (spin-polarised, cell with vacuum): from 3.5 min (40 atoms, 110 k-points, bands at 38 k-points) to 7.7 min (80 atoms, 77 k-points, bands at 29 k-points) on 16 vCPUs (AMD EPYC), summing to 15 min.", "r²SCAN single point with band energies, 2 runs (8 atoms, bands at 1 k-point, spin-polarised): 6 s (4×4×4 k-mesh) and 10 s (6×6×6 k-mesh) on 4 vCPUs (AMD EPYC).", "HSE06 single point with band energies (8 atoms, 4×4×4 k-mesh, bands at 2 k-points, spin-polarised): 20 s on 16 vCPUs (AMD EPYC).", "HSE06 single point, 4 runs (spin-polarised, cell with vacuum): from 3.0 min (24 atoms, 16 k-points) to 9.7 min (48 atoms, 12 k-points) on 16 vCPUs (AMD EPYC), summing to 20 min.", "r²SCAN single point (40 atoms, 36 k-points, spin-polarised, cell with vacuum): 10 min on 16 vCPUs (AMD EPYC).", "r²SCAN relaxation in a fixed cell (24 atoms, 25 k-points, spin-polarised, cell with vacuum, 6 steps): 4.8 min on 16 vCPUs (AMD EPYC).", "Together these used 35 vCPU-hours.", "These runs were for 5 cuts of its faces together."]}}